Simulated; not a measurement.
{"formula": "ZnTiO3", "space_group": "R3c", "property": "shifts of the vibrations at Γ with pressure", "method": {"name": "harmonic modes at Γ, from force constants by perturbation theory in r²SCAN, in cells with 2% less and more volume, with the shape and atoms relaxed", "program": "The DFT code, with our own scripts for the modes and their slopes", "known_error": "In our tests on 14 insulators without moments, half of 62 measured slopes, all under 10 cm⁻¹ per GPa, were met within 0.4, and nine in ten within 1.1."}, "notes": ["A Grüneisen parameter is −d ln ν/d ln V, and a slope is that times the frequency over the bulk modulus, both at zero pressure and 0 K.", "In our tests, two codes' Grüneisen parameters differed by up to 0.15 for lines above 170 cm⁻¹, and mostly by up to 0.4 for those from 90 to 150, and none under 90 was compared. For a line near 90 cm⁻¹ that pressure softens fast, they were −5.9 and −4.4.", "Polar modes are taken at their transverse frequencies.", "The remaining notes are on the crystal's structure and ground state.", "A real form can lie above another if it is made at high pressure or temperature. DFT can also misrank two forms, as r²SCAN puts rutile above anatase, and hcp Co above bcc.", "In a wide-gap oxide of Ti, V, Nb, Ta, Mo or W, the gap in r²SCAN is typically 0 to 15% below the measured edge of absorption, by our tests."], "values": {"highest_mode_slope_cm-1_per_GPa": 3.6, "highest_mode_gruneisen_parameter": 0.9, "least_gruneisen_parameter_of_modes_from_50_cm-1": -0.26, "modes": [{"frequency_cm-1": 127, "symmetry": "A2", "allowed_in": "neither Raman nor infrared", "gruneisen_parameter": 1.9, "slope_cm-1_per_GPa": 1.2, "kinetic_energy_and_motion": "Zn 92%"}, {"frequency_cm-1": 149, "symmetry": "E", "allowed_in": "Raman and infrared", "gruneisen_parameter": 2.0, "slope_cm-1_per_GPa": 1.6, "kinetic_energy_and_motion": "Zn 62%, O 34%"}, {"frequency_cm-1": 154, "symmetry": "A1", "allowed_in": "Raman and infrared", "gruneisen_parameter": 1.6, "slope_cm-1_per_GPa": 1.3, "kinetic_energy_and_motion": "Zn 59%, O 26%, Ti 15%"}, {"frequency_cm-1": 213, "symmetry": "E", "allowed_in": "Raman and infrared", "gruneisen_parameter": 1.1, "slope_cm-1_per_GPa": 1.2, "kinetic_energy_and_motion": "Zn 51%, O 27%, Ti 22%"}, {"frequency_cm-1": 247, "symmetry": "E", "allowed_in": "Raman and infrared", "gruneisen_parameter": 1.35, "slope_cm-1_per_GPa": 1.7, "kinetic_energy_and_motion": "O 50%, Ti 25%, Zn 25%"}, {"frequency_cm-1": 271, "symmetry": "E", "allowed_in": "Raman and infrared", "gruneisen_parameter": 0.52, "slope_cm-1_per_GPa": 0.7, "kinetic_energy_and_motion": "O 75%, Ti 22%"}, {"frequency_cm-1": 279, "symmetry": "A1", "allowed_in": "Raman and infrared", "gruneisen_parameter": -0.26, "slope_cm-1_per_GPa": -0.4, "kinetic_energy_and_motion": "Ti 51%, O 48%; stretches Ti–O"}, {"frequency_cm-1": 313, "symmetry": "E", "allowed_in": "Raman and infrared", "gruneisen_parameter": 2.56, "slope_cm-1_per_GPa": 4.2, "kinetic_energy_and_motion": "Ti 51%, O 40%; stretches Ti–O"}, {"frequency_cm-1": 342, "symmetry": "E", "allowed_in": "Raman and infrared", "gruneisen_parameter": 2.0, "slope_cm-1_per_GPa": 3.6, "kinetic_energy_and_motion": "O 83%"}, {"frequency_cm-1": 375, "symmetry": "A2", "allowed_in": "neither Raman nor infrared", "gruneisen_parameter": 0.51, "slope_cm-1_per_GPa": 1.0, "kinetic_energy_and_motion": "Ti 59%, O 36%"}, {"frequency_cm-1": 414, "symmetry": "A2", "allowed_in": "neither Raman nor infrared", "gruneisen_parameter": 1.63, "slope_cm-1_per_GPa": 3.5, "kinetic_energy_and_motion": "O 67%, Ti 30%; stretches Ti–O"}, {"frequency_cm-1": 426, "symmetry": "A1", "allowed_in": "Raman and infrared", "gruneisen_parameter": 1.98, "slope_cm-1_per_GPa": 4.4, "kinetic_energy_and_motion": "O 100%"}, {"frequency_cm-1": 447, "symmetry": "E", "allowed_in": "Raman and infrared", "gruneisen_parameter": 1.41, "slope_cm-1_per_GPa": 3.3, "kinetic_energy_and_motion": "O 93%"}, {"frequency_cm-1": 506, "symmetry": "A2", "allowed_in": "neither Raman nor infrared", "gruneisen_parameter": 1.42, "slope_cm-1_per_GPa": 3.7, "kinetic_energy_and_motion": "O 100%"}, {"frequency_cm-1": 572, "symmetry": "E", "allowed_in": "Raman and infrared", "gruneisen_parameter": 1.38, "slope_cm-1_per_GPa": 4.1, "kinetic_energy_and_motion": "O 94%; stretches Ti–O"}, {"frequency_cm-1": 580, "symmetry": "A1", "allowed_in": "Raman and infrared", "gruneisen_parameter": 0.35, "slope_cm-1_per_GPa": 1.1, "kinetic_energy_and_motion": "O 96%; stretches Ti–O"}, {"frequency_cm-1": 593, "symmetry": "E", "allowed_in": "Raman and infrared", "gruneisen_parameter": 1.05, "slope_cm-1_per_GPa": 3.2, "kinetic_energy_and_motion": "O 75%, Ti 25%; stretches Ti–O"}, {"frequency_cm-1": 783, "symmetry": "A2", "allowed_in": "neither Raman nor infrared", "gruneisen_parameter": 0.9, "slope_cm-1_per_GPa": 3.6, "kinetic_energy_and_motion": "O 97%; stretches Ti–O"}], "bulk_modulus_GPa": 192, "percent_change_of_axes_for_1_percent_of_volume": {"a": 0.26, "c": 0.47}}, "structure": {"cell": {"a": 5.083, "c": 13.752}, "sites": [["Zn", "6a", 0, 0, 0], ["Ti", "6a", 0, 0, 0.2204], ["O", "18b", 0.0429, 0.3434, 0.2829]], "relaxed_in": "r²SCAN", "starting_structure": "a calculated one from the Materials Project"}, "ground_state": {"method": "r²SCAN", "program": "dft", "energy_above_hull_meV_per_atom": 35, "magnetic_order": "none"}, "notes_on_the_results": {"notes": ["A separate calculation of its harmonic spectrum, by frozen waves, found no imaginary mode at its own wavevectors.", "The remaining notes are on the crystal's structure and ground state.", "Another structure of this formula, one from the Materials Project in space group R-3, lies 26 meV per atom below the crystal."]}, "run_times": {"this_property": ["r²SCAN relaxation in a fixed cell, 5 runs (10 atoms, 432 k-points): from 8 s (2 steps) to 12 s (5 steps) on 16 vCPUs (AMD EPYC), summing to 47 s.", "r²SCAN DFPT Γ-point phonons with their ground state, 3 runs (10 atoms, 108 k-points): 10 to 14 s each on 16 vCPUs (AMD EPYC), summing to 34 s.", "Together these used 22 vCPU-minutes."]}}